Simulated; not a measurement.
{"formula": "CsK2MoS4", "space_group": "Fmm2", "property": "effective masses", "method": {"name": "r²SCAN+rVV10 without spin–orbit coupling or phonons, as the bare bands' conductivity masses, averaged over each edge's carriers at 300 K", "program": "The DFT code and BoltzTraP2 26.3.1", "known_error": "We have no test on magnets or on bands as narrow as its holes', whose masses depend strongly on the functional, and whose real carriers often hop as small polarons."}, "notes": ["A carrier's mass is the harmonic mean over directions.", "The distance to the next band is the least at one k-point, among the states within 0.1 eV of the edge.", "The masses are averaged over magnetic domains.", "The moments are held in their order, which a real crystal may have lost at 300 K. Another order, even of nearly the same energy, can halve or double a heavy mass.", "Values are capped at 50 mₑ. A heavier mass is only rough, and the interpolation's noise can make it far too light.", "The magnetic cell is 4 times as large as the crystal's primitive cell. That folds the bands, so the next band can be the same one, brought from another wavevector.", "The remaining notes are on the crystal's structure and ground state.", "r²SCAN+rVV10 can choose the wrong magnetic order, or give one to a crystal that really has none."], "caution": "Some of these results are doubtful; see the notes after them.", "structure": {"cell": {"a": 9.982, "b": 11.701, "c": 8.349}, "sites": [["Cs", "4a", 0, 0, 0], ["K", "8b", 0.25, 0.25, 0.1024], ["Mo", "4a", 0, 0, 0.4986], ["S", "8c", 0, 0.1659, 0.3586], ["S", "8d", 0.1782, 0, 0.6587]], "relaxed_in": "r²SCAN+rVV10", "starting_structure": "a calculated one from the Alexandria database"}, "values": {"electron_mass_mₑ": 2.8, "electron_masses_by_direction_mₑ": {"along b": 2.5, "along a": 2.6, "along c": 3.6}, "electron_density_of_states_mass_mₑ": 2.1, "effective_density_of_conduction_states_at_300_K_per_cm3": 7.4e+19, "distance_to_the_next_conduction_band_of_its_spin_eV": 0.04, "hole_mass_mₑ": 7.4, "hole_masses_by_direction_mₑ": {"along b": 4.5, "along a": 5.7, "along c": "over 50"}, "hole_density_of_states_mass_mₑ": 9.0, "effective_density_of_valence_states_at_300_K_per_cm3": 6.7e+20, "distance_to_the_next_valence_band_of_its_spin_eV": 0.0}, "ground_state": {"method": "r²SCAN+rVV10", "program": "dft", "energy_above_hull_meV_per_atom": 42, "magnetic_order": "antiferromagnetic"}, "notes_on_the_results": {"notes": ["Holes: 4.54 mₑ along b, 5.73 along a and 100 along c, with a harmonic mean of 7.41. Their density-of-states mass, with all bands and valleys, is 8.96 mₑ. At the edge's own wavevector, the next band of its spin lies 0.03 eV lower. Among the states within 0.1 eV of the edge, that vertical distance falls to zero.", "The gap of these bands, 0.11 eV, is well under HSE06's, 0.96, but HSE06 can overstate the gaps of such compounds, so either may be the nearer.", "The real crystal may be a metal, without these band edges.", "The remaining notes are on the crystal's structure and ground state.", "In its magnetic order, a distortion strains the crystal by up to 0.3% and shifts atoms by up to 0.07 Å, which is averaged out in the structure that is given.", "Calculated moments can open a gap as narrow as this crystal's in one that is really a metal, as r²SCAN's do in TaSe₂, though a real gap may also be wider."]}, "run_times": {"this_property": ["r²SCAN+rVV10 single point with band energies, 6 runs (32 atoms, 128 k-points, spin-polarised): from 3.9 min (bands at 31 k-points) to 20 min (bands at 252 k-points) on 16 vCPUs (Intel Xeon), summing to 65 min.", "BoltzTraP2, band interpolation and Boltzmann transport (32 atoms, 10 bands, 309 irreducible k-points): 3 s on 4 vCPUs (Intel Xeon).", "Together these used 17 vCPU-hours."]}}